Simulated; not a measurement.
{"formula": "LiGeBr3", "space_group": "R3c", "property": "effective masses", "method": {"name": "r²SCAN+rVV10 without spin–orbit coupling or phonons, as the bare bands' conductivity masses, averaged over each edge's carriers at 300 K", "program": "The DFT code and BoltzTraP2 26.3.1", "known_error": "In our tests against HSE06 with spin–orbit coupling, r²SCAN's mean masses were 8% off for the electrons of 12 semiconductors and 13% off for the holes of nine, which were mostly too light."}, "notes": ["A carrier's mass is the harmonic mean over directions.", "The distance to the next band is the least at one k-point, among the states within 0.1 eV of the edge.", "Coordinates of k are in the reciprocal axes of the conventional cell.", "The remaining notes are on the crystal's structure and ground state.", "The gap of a halide in r²SCAN+rVV10 is typically 25 to 35% too narrow, by our tests."], "caution": "The crystal's structure or ground state is in some doubt; see the notes after the results.", "values": {"electron_mass_mₑ": 0.98, "electron_masses_by_direction_mₑ": {"in the ab plane": 1.1, "along c": 0.82}, "electron_density_of_states_mass_mₑ": 4.7, "effective_density_of_conduction_states_at_300_K_per_cm3": 2.5e+20, "conduction_bottom_at": "near k = (0, 0.33, 0.5)", "distance_to_the_next_conduction_band_eV": 0.0, "hole_mass_mₑ": 0.77, "hole_masses_by_direction_mₑ": {"in the ab plane": 0.74, "along c": 0.82}, "hole_density_of_states_mass_mₑ": 0.74, "effective_density_of_valence_states_at_300_K_per_cm3": 1.6e+19, "valence_top_at": "Γ", "distance_to_the_next_valence_band_eV": 0.66}, "structure": {"cell": {"a": 6.995, "c": 19.522}, "sites": [["Li", "6a", 0, 0, 0], ["Ge", "6a", 0, 0, 0.1722], ["Br", "18b", 0.0131, 0.3882, 0.2633]], "relaxed_in": "r²SCAN+rVV10", "starting_structure": "a calculated one, made by putting other elements into a structure from the Materials Project or the Crystallography Open Database and relaxing it with the learned potential PET-OMat"}, "ground_state": {"method": "r²SCAN+rVV10", "program": "dft", "energy_above_hull_meV_per_atom": 17, "magnetic_order": "none"}, "notes_on_the_results": {"notes": ["The remaining notes are on the crystal's structure and ground state.", "Another structure of this formula, one built by analogy with a form of RbGeBr₃, in space group Pna2_1, lies 8 meV per atom below the crystal."]}, "run_times": {"this_property": ["r²SCAN+rVV10 single point with band energies, 2 runs (10 atoms, 50 k-points): 13 s (bands at 1 k-point) and 17 s (bands at 32 k-points) on 4 vCPUs (Intel Xeon).", "r²SCAN+rVV10 single point with band energies, 4 runs (10 atoms, 50 k-points): from 15 s (bands at 189 k-points) to 21 s (bands at 255 k-points) on 16 vCPUs (Intel Xeon), summing to 75 s.", "BoltzTraP2, band interpolation and Boltzmann transport (10 atoms, 4 bands, 444 irreducible k-points): 3 s on 4 vCPUs (AMD EPYC).", "Together these used 22 vCPU-minutes."]}}